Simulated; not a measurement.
{"material": "amorphous Hf₄₁Al₃₁Nb₁₈Pb₁₀ oxide", "family": "optical oxide films and glasses", "design": {"base": "Hf", "second": "Pb", "second_percent": 10, "third": "Nb", "third_percent": 18, "fourth": "Al", "fourth_percent": 31}, "nominal_atomic_percent": {"Al": 10.93, "Hf": 14.46, "Nb": 6.35, "O": 64.73, "Pb": 3.53}, "method": "One cell of this glass, which learned potentials quenched from the melt and DFT then relaxed. One cell's values scatter about the glass's. Springs kept the hot anions from pairing. So fast a quench leaves more disorder than a real glass has, and the composition may really crystallise or unmix. VASP then calculated the cells in r²SCAN+rVV10 at one k-point, without spin. A cell counts as relaxed if no force is over 0.15 eV/Å. A learned potential proposes how the ions follow a strain or a field, and directions in which it slides are pinned. That can leave one cell's modulus a fifth too high. The moduli are Voigt's averages, an upper bound. Neighbours are counted within 1.32 times the cation's usual distance to its three nearest anions, and their means are over the cations. The mean bond length averages each kind of bond's median. The formation energy is from the elements' crystals and molecules, whose runs had their own cutoff and k-meshes, with no correction. The electrons' responses are plain r²SCAN's. The spectrum is of independent electrons on a finer mesh, with the empty bands raised by HSE06's shift. Tauc's line is fitted where α is 30,000 to 200,000 per cm, and no gap is given where it ends well below the cells' lowest transitions. The index is at 633 nm, from ε∞ in a finite field, with that spectrum's dispersion.", "check_against_measurements": {"summary": "Against measurements on dense films and bulk glasses of oxides and oxynitrides, this method's mean error, and its root-mean-square error in a change, were: density 1% low and 5% (45 cases); Young's modulus 18% low and 21% (29 cases); index 1% high and 3% (34 cases); dielectric constant κ 3% low and 37% (76 cases); Tauc gap 13% low and 23% (31 cases, and 1 with no value). Over amorphous materials of all sorts, they were 1% high and 2% for 50 bond lengths, and 1% high and 13% for 53 coordination numbers. No formation energy or thermal conductivity was compared.", "properties": {"density": {"bar": "met", "least_change_taken_as_resolved": "12%"}, "Young's modulus": {"bar": "missed, with an error in a change of 21% (23% among films), against a bar of 11% and 64% for predicting no change", "least_change_taken_as_resolved": "26%"}, "refractive index": {"bar": "missed, with an error in a change of 4.1% among films, against a bar of 3.5% and 19% for predicting no change", "least_change_taken_as_resolved": "7%"}, "dielectric constant κ": {"bar": "missed, with an error in a change of 37% (45% among films), against a bar of 15% and 90% for predicting no change", "least_change_taken_as_resolved": "57%"}, "Tauc gap": {"bar": "missed, with an error in a change of 23%, against a bar of 9% and 39% for predicting no change", "least_change_taken_as_resolved": "26%"}, "mean bond length": {"bar": "missed, with an error in a change of 2.7% among films, against a bar of 2% and 22% for predicting no change", "least_change_taken_as_resolved": "4%"}, "mean coordination number": {"bar": "missed, with an error in a change of 13% (15% among films), against a bar of 10% and 69% for predicting no change", "least_change_taken_as_resolved": "17%"}}}, "atoms_in_the_cell": {"Al": 11, "Hf": 14, "Nb": 7, "O": 65, "Pb": 3}, "density_g_per_cm3": 6.933, "youngs_modulus_gpa": 117.739, "mean_coordination": 5.686, "mean_bond_length_angstrom": 2.04, "formation_energy_ev_per_atom": -3.235, "static_dielectric_constant": 16.976, "refractive_index": 2.08, "tauc_gap_ev": 4.242, "bulk_modulus_gpa": 89.239, "shear_modulus_gpa": 45.988, "electronic_dielectric_constant": 4.169, "hse06_gap_between_levels_at_gamma_ev": 4.599, "failures": [], "structure_from_the_learned_potential": {"cubic_cell_side_angstrom": 10.712, "positions_angstrom": {"Al": [[4.031, 5.593, 5.027], [5.847, 0.422, 2.544], [2.902, 9.46, 1.645], [6.265, 3.274, 1.261], [7.509, 1.598, 6.899], [6.034, 4.782, 6.762], [8.822, 2.45, 3.298], [2.766, 8.386, 4.606], [6.185, 0.031, 8.67], [5.065, 8.114, 3.141], [0.991, 6.737, 5.9]], "Hf": [[0.037, 4.327, 8.521], [4.043, 1.501, 0.303], [1.593, 2.799, 6.104], [1.323, 1.323, 9.056], [6.034, 3.285, 9.027], [6.76, 4.837, 3.598], [6.415, 7.655, 5.851], [8.415, 5.061, 0.913], [8.122, 6.524, 8.676], [4.632, 10.625, 5.873], [0.666, 10.432, 5.38], [9.216, 4.563, 5.588], [9.709, 7.854, 3.504], [3.006, 5.264, 8.137]], "Nb": [[7.968, 10.278, 4.454], [4.153, 2.691, 4.234], [10.503, 9.056, 8.193], [7.105, 8.469, 0.853], [0.461, 5.084, 2.865], [1.242, 1.424, 2.319], [3.326, 8.99, 9.029]], "O": [[8.028, 8.135, 4.594], [8.484, 5.96, 2.86], [4.728, 3.498, 0.08], [6.375, 9.444, 2.864], [6.323, 5.126, 1.513], [4.835, 9.643, 8.0], [2.188, 4.876, 2.478], [7.214, 7.882, 7.562], [1.053, 1.461, 4.418], [0.021, 10.551, 9.474], [10.37, 3.288, 6.645], [5.196, 6.372, 3.768], [10.431, 6.09, 4.775], [2.86, 4.049, 4.911], [1.1, 0.959, 7.012], [9.316, 5.442, 7.434], [2.645, 6.713, 5.164], [7.837, 0.777, 8.452], [4.893, 6.227, 6.491], [9.298, 8.21, 9.288], [5.304, 4.159, 5.158], [3.502, 7.121, 8.752], [7.166, 3.296, 7.229], [9.808, 9.93, 3.972], [3.277, 8.324, 2.898], [1.466, 5.167, 6.849], [5.377, 1.4, 9.478], [4.206, 10.626, 1.598], [1.852, 9.326, 8.072], [3.064, 0.335, 9.627], [3.02, 2.217, 2.796], [4.545, 4.017, 7.857], [1.979, 3.102, 8.129], [0.858, 8.361, 4.788], [1.459, 10.311, 2.221], [2.758, 8.637, 0.124], [4.673, 8.601, 4.931], [1.63, 5.21, 9.588], [8.488, 0.995, 5.573], [10.411, 2.575, 9.424], [10.135, 1.699, 2.256], [6.599, 9.794, 5.695], [7.915, 3.39, 4.588], [0.364, 6.968, 2.292], [5.838, 1.025, 7.021], [9.863, 9.76, 6.656], [6.564, 5.315, 8.511], [7.428, 3.508, 10.462], [8.731, 8.624, 1.801], [5.428, 7.755, 1.398], [5.388, 3.38, 2.896], [7.309, 5.687, 5.603], [5.962, 1.533, 1.222], [6.694, 9.683, 10.217], [7.653, 0.916, 3.126], [3.507, 1.759, 5.826], [10.364, 4.481, 1.347], [1.868, 1.855, 0.521], [2.663, 9.971, 5.416], [0.442, 7.446, 7.425], [9.556, 5.434, 9.894], [7.577, 6.839, 0.009], [10.319, 3.67, 3.958], [7.913, 3.437, 2.146], [5.104, 0.878, 4.113]], "Pb": [[8.864, 1.169, 10.448], [4.14, 5.69, 1.01], [0.599, 7.021, 10.664]]}}, "structure_relaxed_by_dft": {"cubic_cell_side_angstrom": 10.695, "positions_angstrom": {"Al": [[4.044, 5.596, 4.999], [5.747, 0.385, 2.496], [2.852, 9.451, 1.628], [6.231, 3.256, 1.224], [7.544, 1.58, 6.82], [6.061, 4.755, 6.752], [8.581, 2.221, 3.269], [2.754, 8.392, 4.616], [6.189, 0.002, 8.611], [5.03, 8.07, 3.139], [0.961, 6.78, 5.904]], "Hf": [[0.049, 4.307, 8.551], [4.022, 1.505, 0.253], [1.45, 2.842, 5.95], [1.316, 1.33, 8.962], [6.071, 3.202, 8.955], [6.779, 4.82, 3.587], [6.387, 7.61, 5.858], [8.452, 5.0, 0.972], [8.101, 6.504, 8.717], [4.583, 10.624, 5.873], [0.619, 10.397, 5.394], [9.309, 4.602, 5.652], [9.675, 7.822, 3.486], [2.983, 5.2, 8.017]], "Nb": [[7.859, 10.152, 4.389], [4.174, 2.693, 4.264], [10.403, 9.075, 8.194], [7.084, 8.427, 0.833], [0.731, 5.159, 2.964], [1.212, 1.451, 2.322], [3.279, 8.972, 8.965]], "O": [[7.947, 8.09, 4.554], [8.424, 5.986, 2.827], [4.738, 3.467, 0.027], [6.304, 9.399, 2.885], [6.313, 5.09, 1.508], [4.798, 9.634, 7.938], [2.447, 5.068, 2.434], [7.208, 7.842, 7.57], [1.01, 1.391, 4.408], [10.687, 10.567, 9.456], [10.259, 3.219, 6.762], [5.236, 6.367, 3.794], [10.33, 6.215, 4.782], [2.965, 4.096, 5.001], [1.027, 0.987, 6.967], [9.313, 5.452, 7.494], [2.627, 6.704, 5.155], [7.839, 0.789, 8.404], [4.881, 6.18, 6.487], [9.267, 8.186, 9.344], [5.394, 4.117, 5.142], [3.403, 7.12, 8.62], [7.207, 3.283, 7.158], [9.73, 9.878, 3.981], [3.253, 8.337, 2.901], [1.349, 5.186, 6.808], [5.369, 1.34, 9.439], [4.141, 10.631, 1.596], [1.775, 9.345, 8.058], [3.026, 0.346, 9.573], [2.921, 2.275, 2.897], [4.567, 3.971, 7.827], [1.944, 3.14, 8.049], [0.862, 8.368, 4.781], [1.404, 10.312, 2.172], [2.79, 8.619, 0.098], [4.648, 8.578, 4.943], [1.665, 5.216, 9.541], [8.394, 1.033, 5.376], [10.438, 2.57, 9.491], [10.084, 1.783, 2.401], [6.581, 9.76, 5.727], [8.165, 3.458, 4.488], [0.409, 6.992, 2.311], [5.853, 1.046, 6.979], [9.752, 9.782, 6.651], [6.568, 5.27, 8.501], [7.434, 3.482, 10.424], [8.682, 8.63, 1.8], [5.409, 7.724, 1.396], [5.4, 3.338, 2.892], [7.333, 5.665, 5.607], [5.907, 1.517, 1.192], [6.668, 9.624, 10.159], [7.535, 0.798, 3.008], [3.467, 1.748, 5.809], [10.422, 4.45, 1.612], [1.882, 1.878, 0.545], [2.641, 9.956, 5.45], [0.383, 7.488, 7.411], [9.594, 5.405, 9.979], [7.558, 6.774, 0.04], [0.318, 3.894, 4.403], [7.864, 3.365, 2.125], [5.081, 0.86, 4.098]], "Pb": [[8.858, 1.152, 10.436], [4.178, 5.708, 0.804], [0.627, 7.03, 10.633]]}}, "run_times": ["melt and quench on the learned potential PET-MAD-S 1.6 (with VASP's single points, to correct its pressure), 6 runs (96 to 103 atoms): 9,891 to 12,343 s each on 4 vCPUs (AMD EPYC).", "r²SCAN+rVV10 relaxation in VASP, 6 runs (96 to 103 atoms): 354 to 919 s each on 16 vCPUs (AMD EPYC, Intel Xeon).", "r²SCAN response to a field in VASP, 4 runs (99 to 103 atoms): 1,625 to 2,989 s each on 16 vCPUs (AMD EPYC).", "r²SCAN+rVV10 force constants in VASP, 4 runs (99 to 103 atoms): 478 to 815 s each on 16 vCPUs (AMD EPYC, Intel Xeon).", "r²SCAN+rVV10 elastic constants in VASP, 6 runs (96 to 103 atoms): 777 to 1,351 s each on 16 vCPUs (AMD EPYC).", "HSE06 levels in VASP, 4 runs (99 to 103 atoms): 197 to 279 s each on 16 vCPUs (AMD EPYC).", "r²SCAN optical spectrum in VASP, 4 runs (99 to 103 atoms): 661 to 1,168 s each on 16 vCPUs (AMD EPYC, Intel Xeon)."]}